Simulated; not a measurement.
{"reaction": "AlCl2(NHtBu) → AlCl2(NH2) + Me2C=CH2", "what": "Loss of an alkene from NHtBu in (tert-butylamido)dichloroaluminium, in the gas", "ligands": {"NHtBu": "tert-butylamido", "NH2": "amido"}, "about": "Each species is calculated as one uncharged molecule in vacuum, in its lowest form found, whatever its form in a real solid, liquid or vapour. Molecules are chosen to fill series, and some have never been made.", "series": ["Loss of an alkene from NHtBu in MCl2(NHtBu), in the gas", "Loss of an alkene from X in AlCl2X, in the gas", "Loss of an alkene from NHtBu in Al(NHtBu)Z2, in the gas"], "method": {"program": "The DFT code, in Gaussian basis sets, with all electrons and scalar relativity (X2C).", "structures": "Shapes, conformers and spins were searched with the learned potential OrbMol-v2. The lowest few of each spin were then relaxed in PBE0-D3(BJ), which also gave the harmonic vibrations. That used x2c-TZVPPall on C and H, and the energies' basis on other atoms.", "energies": "Single points on those structures, each with a search for lower electronic states, in x2c-TZVPPall (quadruple zeta from K on) with added diffuse functions, and with no counterpoise correction. Open shells are unrestricted, and so is a singlet where that lowers it. Each species has the spin that is lowest in ωB97M-V, which is the main method. ωB97M(2) is a double hybrid.", "CCSD(T)": "On restricted Hartree–Fock orbitals, in x2c-TZVPPall, plus MP2's change on going to x2c-QZVPPall with added diffuse functions. Hf to Hg instead have cc-pwCVTZ-PP and cc-pwCVQZ-PP, with core potentials. The valence is correlated, with any shells just under it, and the rest is frozen. It isn't extrapolated to a complete basis.", "thermal_terms": "An ideal gas at 1 bar, of rigid rotors with PBE0-D3(BJ)'s unscaled harmonic vibrations. The entropy of modes under about 100 cm⁻¹ is damped by Grimme's formula. Only one conformer counts, so entropies and free energies of floppy molecules are rough. All the methods share these terms, and the spin–orbit shift.", "charges_and_bond_orders": "Intrinsic charges and spin populations come from the DFT code's own form of intrinsic atomic orbitals, and bond orders are Wiberg–Mayer indices in similar orbitals.", "spin_orbit_coupling": "Only degenerate radicals' first-order lowering is counted, from their PBE0 orbitals, or for a free atom from the DFT code's built-in PBE atom."}, "check_against_measurements": "This kind of step is unchecked, as the check had no such case. On 16 measured enthalpies of reductive elimination (of H2, CH4, SiH4 or a halogen, mostly from groups 13 and 14), ωB97M-V is off by a mean of 11 kJ/mol (3.7%), and passes the marks that were set beforehand.", "check_of_the_search": "Of 139 random reactions that were searched again, with 2.5 times the effort and other random starts, 0 of 263 species and 2 of 32 saddles came out over 4 kJ/mol lower. The largest fall in a barrier was 41 kJ/mol (13%). The reaction enthalpies moved by a mean of 0.1 kJ/mol (0.04%). That leaves out 1 whose repeat hadn't ended.", "products_less_reactants": {"enthalpy_at_298_K_kJ_per_mol": {"ωB97M-V": 58.4, "PBE0-D3(BJ)": 65.2, "r²SCAN-D4": 57.7, "ωB97M(2)": 61.6, "CCSD(T)": 57.9}, "agreement": "The 5 values agree on its sign. They span 7 kJ/mol, or 13% of ωB97M-V's.", "its_parts_kJ_per_mol": {"ωB97M-V electronic energy": 68.9, "spin–orbit shift": 0.0, "PBE0-D3(BJ) zero-point energy": -13.1, "heating to 298 K": 2.6}, "PBE0-D3(BJ)_entropy_at_298_K_J_per_mol_K": 181, "ωB97M-V_Gibbs_energy_at_1_bar_kJ_per_mol": {"298 K": 4, "500 K": -35, "700 K": -74}, "D3(BJ)_dispersion's_part_of_PBE0's_value_kJ_per_mol": 15.7}, "barrier": {"path": "One step, in the reactant's spin, in which a hydrogen moves from the alkyl group's second carbon to the ligand's donor atom, whose bond to that group breaks. No other mechanism was searched, and one may be faster.", "search": "It's the lowest found in 24 tries with the learned potential OrbMol-v2, refined in PBE0-D3(BJ). It was followed downhill to both sides in PBE0-D3(BJ) too.", "check_against_measurements": "This kind of step is unchecked, as the check had no such case. A check on 9 measured activation energies (of β-hydride elimination from alkyls of B, Al and Ga, and of the decay of SiH4, Si2H6 and GeH4) missed its marks, as only 5 gave a saddle in PBE0. With ωB97M-V added for such saddles, 9 of the same cases give one, and ωB97M-V is off by a mean of 10 kJ/mol (6.3%), and most on Si2H6, whose saddle lies under its products. Its changes between like molecules are 83% off, and too few are clear for a verdict.", "from_the_separate_reactants_to_the_saddle_without_tunnelling": {"enthalpy_at_298_K_kJ_per_mol": {"ωB97M-V": 302.0, "PBE0-D3(BJ)": 289.7, "r²SCAN-D4": 272.3, "ωB97M(2)": 305.9, "CCSD(T)": 308.2}, "agreement": "The 5 values agree on its sign. They span 36 kJ/mol, or 12% of ωB97M-V's.", "its_parts_kJ_per_mol": {"ωB97M-V electronic energy": 323.9, "spin–orbit shift": 0.0, "PBE0-D3(BJ) zero-point energy": -23.4, "heating to 298 K": 1.5}, "PBE0-D3(BJ)_entropy_at_298_K_J_per_mol_K": 17, "ωB97M-V_Gibbs_energy_at_1_bar_kJ_per_mol": {"298 K": 297, "500 K": 294, "700 K": 290}, "D3(BJ)_dispersion's_part_of_PBE0's_value_kJ_per_mol": 0.1}, "saddle_in_PBE0-D3(BJ)": {"imaginary_wavenumber_cm⁻¹": 1706, "breaking": [{"bond": "C–H", "length_Å": 1.27, "order": 0.51}, {"bond": "N–C", "length_Å": 2.251, "order": 0.31}], "forming": [{"bond": "N–H", "length_Å": 1.501, "order": 0.27}], "moving_hydrogen's_intrinsic_charge_e": 0.3, "centre's_intrinsic_charge_e": 1.05, "atoms_Å": "Al 0.000 0.000 0.000; Cl 1.054 -1.617 -0.841; Cl -0.791 1.343 -1.408; C 1.110 0.288 4.287; C 1.016 -0.903 3.409; C -0.060 -1.811 3.565; C 2.229 -1.312 2.662; N -0.152 0.063 1.746; H 1.643 -0.025 5.194; H 1.669 1.099 3.826; H 0.126 0.639 4.595; H 0.090 -2.829 3.225; H -0.705 -1.681 4.427; H -0.514 -1.114 2.605; H 2.866 -1.859 3.370; H 2.791 -0.461 2.285; H 1.991 -1.988 1.844; H -0.606 0.898 2.110"}}, "rates": {"method": "Transition-state theory for this one path, with no tunnelling or recrossing. It's capped where the step or its reverse would outrun the collisions of hard spheres 5 Å across. It's the forward rate alone, in the high-pressure limit, so a small molecule at a reactor's pressure can be far slower, and a surface far faster. The rates aren't checked against measurements, and an error of 10 kJ/mol changes one 8-fold at 300 °C. The methods share their entropies, whose error can be tenfold too, and isn't in the spread.", "200 °C": {"log10_of_the_rate_per_s": {"ωB97M-V": -19.5, "PBE0-D3(BJ)": -18.1, "r²SCAN-D4": -16.2, "ωB97M(2)": -19.9, "CCSD(T)": -20.2}, "spread_across_methods_in_powers_of_ten": 4.0, "in_ωB97M-V": {"set_by": "the saddle", "ΔH_kJ_per_mol": 303, "log10_of_the_prefactor_of_exp(−ΔH/RT)_per_s": 14.0}}, "300 °C": {"log10_of_the_rate_per_s": {"ωB97M-V": -13.6, "PBE0-D3(BJ)": -12.5, "r²SCAN-D4": -10.9, "ωB97M(2)": -13.9, "CCSD(T)": -14.1}, "spread_across_methods_in_powers_of_ten": 3.3, "in_ωB97M-V": {"set_by": "the saddle", "ΔH_kJ_per_mol": 303, "log10_of_the_prefactor_of_exp(−ΔH/RT)_per_s": 14.1}}, "400 °C": {"log10_of_the_rate_per_s": {"ωB97M-V": -9.4, "PBE0-D3(BJ)": -8.5, "r²SCAN-D4": -7.1, "ωB97M(2)": -9.7, "CCSD(T)": -9.9}, "spread_across_methods_in_powers_of_ten": 2.8, "in_ωB97M-V": {"set_by": "the saddle", "ΔH_kJ_per_mol": 304, "log10_of_the_prefactor_of_exp(−ΔH/RT)_per_s": 14.2}}}, "species": [{"species": "AlCl2(NHtBu)", "name": "(tert-butylamido)dichloroaluminium", "formula": "C4H10AlCl2N", "spin": "singlet", "starts_relaxed": {"by the learned potential": 32, "by DFT, until clearly higher": 2}, "in_PBE0-D3(BJ)": {"bonds_to_the_centre": [{"ligand": "Cl", "count": 2, "distances_Å": {"Al–Cl": 2.088}, "bond_order": 0.93, "relaxed_force_constant_N_per_m": 261, "ligand's_intrinsic_charge_e": -0.37}, {"ligand": "NHtBu", "count": 1, "distances_Å": {"Al–N": 1.749}, "bond_order": 0.95, "relaxed_force_constant_N_per_m": 419, "ligand's_intrinsic_charge_e": -0.34}], "angles_degrees": {"Cl–Al–Cl": [117], "Cl–Al–N": [116, 127]}, "centre's_charge_e": {"intrinsic": 1.08, "Bader": 2.41}, "dipole_moment_D": 2.78, "highest_filled_level_eV": -7.29, "orbital_gap_eV": 6.41, "zero_point_energy_kJ_per_mol": 372.9, "entropy_at_298_K_J_per_mol_K": 431, "strongest_harmonic_infrared_bands_[cm⁻¹,km/mol]": [[558, 59], [597, 164], [1058, 61], [1271, 149], [3135, 60]], "atoms_Å": "Al 0.000 0.000 0.000; Cl 1.050 0.581 -1.709; Cl 0.349 1.072 1.752; C -1.603 -3.589 0.606; C -2.007 -2.117 0.640; C -1.942 -1.604 2.069; C -3.431 -1.964 0.107; N -1.092 -1.351 -0.203; H -2.282 -4.196 1.210; H -0.590 -3.715 0.990; H -1.629 -3.973 -0.417; H -0.934 -1.701 2.477; H -2.619 -2.177 2.704; H -2.234 -0.554 2.127; H -4.137 -2.545 0.703; H -3.495 -2.313 -0.927; H -3.736 -0.916 0.130; H -1.106 -1.705 -1.152"}}, {"species": "AlCl2(NH2)", "name": "amidodichloroaluminium", "formula": "H2AlCl2N", "spin": "singlet", "starts_relaxed": {"by the learned potential": 24, "by DFT, until clearly higher": 3}, "in_PBE0-D3(BJ)": {"bonds_to_the_centre": [{"ligand": "Cl", "count": 2, "distances_Å": {"Al–Cl": 2.081}, "bond_order": 0.94, "relaxed_force_constant_N_per_m": 270, "ligand's_intrinsic_charge_e": -0.37}, {"ligand": "NH2", "count": 1, "distances_Å": {"Al–N": 1.746}, "bond_order": 0.94, "relaxed_force_constant_N_per_m": 431, "ligand's_intrinsic_charge_e": -0.39}], "angles_degrees": {"Cl–Al–Cl": [120], "Cl–Al–N": [120]}, "centre's_charge_e": {"intrinsic": 1.13, "Bader": 2.42}, "dipole_moment_D": 2.25, "highest_filled_level_eV": -8.08, "orbital_gap_eV": 7.06, "zero_point_energy_kJ_per_mol": 76.6, "entropy_at_298_K_J_per_mol_K": 323, "strongest_harmonic_infrared_bands_[cm⁻¹,km/mol]": [[393, 144], [579, 68], [711, 183], [871, 128], [1558, 55]], "atoms_Å": "Al 0.000 0.000 0.000; Cl -0.448 1.103 -1.706; Cl 1.855 -0.925 0.185; N -1.181 -0.150 1.277; H -2.096 0.267 1.260; H -1.037 -0.666 2.128"}}, {"species": "Me2C=CH2", "name": "isobutene", "formula": "C4H8", "smiles": "C=C(C)C", "spin": "singlet"}], "run_times": ["search over shapes, conformers and spins, with the learned potential OrbMol-v2, 3 runs (6 to 18 atoms): 18 to 168 s each on 4 vCPUs (AMD EPYC, Intel Xeon).", "PBE0-D3(BJ) relaxations and vibrations, in the DFT code (18 atoms): 159 s on 8 vCPUs (AMD EPYC).", "single points in four functionals, with PBE0's charges and bond orders, in the DFT code, 2 runs (18 atoms): 93 to 110 s each on 8 vCPUs (AMD EPYC).", "PBE0-D3(BJ) relaxations and vibrations, in the DFT code, 2 runs (6 to 12 atoms): 16 to 92 s each on 4 vCPUs (AMD EPYC).", "single points in four functionals, with PBE0's charges and bond orders, in the DFT code, 2 runs (6 to 12 atoms): 37 to 53 s each on 4 vCPUs (AMD EPYC).", "CCSD(T) in a triple-zeta basis, and MP2 in a quadruple-zeta one, in the DFT code, 2 runs (18 atoms): 332 to 340 s each on 16 vCPUs (AMD EPYC).", "CCSD(T) in a triple-zeta basis, and MP2 in a quadruple-zeta one, in the DFT code, 2 runs (6 to 12 atoms): 8 to 16 s each on 8 vCPUs (AMD EPYC).", "search for the saddle point, with the learned potential OrbMol-v2 (18 atoms): 274 s on 4 vCPUs (AMD EPYC).", "PBE0-D3(BJ) saddle search and vibrations, in the DFT code (18 atoms): 388 s on 8 vCPUs (AMD EPYC)."]}